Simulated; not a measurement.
{"material": "ZrO2 with uncompensated vacancies on 1.56% of the O sites, as a (001) film at +2% biaxial strain", "series": ["ZrO2 with n uncompensated anion vacancies, in a cell of 32 formula units, as a (001) film at +2% strain: the number n changes", "Fluorite oxides with 1 uncompensated anion vacancy, in a cell of 32 formula units, as a (001) film at +2% strain: the host changes", "ZrO2 with 1 uncompensated anion vacancy, in a cell of 32 formula units, as a (001) film: the strain changes"], "method": "Plane-wave PAW DFT in our DFT code, with static nuclei, in a neutral periodic cell of 32 formula units, Zr32O63. Structures were searched with the learned potential PET-MAD, which also proposed the steps, and relaxed on r²SCAN+rVV10's forces at the k-point (¼, ¼, ¼). Values in r²SCAN, PBEsol and LDA are each relaxed again in that functional, on its own lattice, and HSE06's are single points on the r²SCAN+rVV10 structures. Energies, gaps and charges are taken on four k-points that include Γ, after a search for lower electronic states, which also tries spin in the main method, and in the others if the gap is narrow. A gap is between the last filled and the first empty level there, a defect's included. The smooth cutoff is centred at 570 eV, or 510 eV in HSE06. The film is a bulk cell with no surfaces, whose plane is held at this strain from the same composition's stress-free polar phase (positive is tensile). It can stretch and shear out of that plane. The polar phase's long axis is a, its polar and spacer layers alternate along b, and its polar axis is c. Space groups are those of the pure oxides. Each phase was tested for a plateau by relaxing its atoms further, towards 0.001 eV/Å, and then its cell if they moved, and any fall of over 0.5 meV per formula unit was kept. Coordinations are Hoppe's effective ones, with their weighted bond lengths. Uncompensated vacancies were put in one at a time, and r²SCAN+rVV10 tried each on every distinct site of each stress-free phase. The search for the tetragonal phase leans against forms in which Hf and Zr lose their eighth bond, and of two searches for a sevenfold phase, one that keeps it whole is preferred to one that half collapses. Each rival phase is clamped to the same plane, in the lowest of the orientations that fit it best. The polar phase has the film's named orientation, and is listed again in its own lowest one, which is the fair match for its rivals. Lattices are in the first one's axes. The orientations that are tried follow the pure phase's shape and symmetry, so with dopants or vacancies an untried one can lie lower. The other methods keep the main one's orientations, which needn't be their lowest, as the functionals differ in how far they favour a denser one. A phase that wasn't found may last in an orientation that fits less well. Two cells' levels are lined up by the mean electrostatic potential at their O atoms. There is no vibrational, surface or interface energy.", "known_errors": ["The checks against measurements give mean differences, for r²SCAN+rVV10 unless another method is named. Our marks were set beforehand. A value's is in brackets, and changes between compositions or stresses have to be within 50% of their size, with 80% going the right way.", "The polar phase's lattice constants, against measured ones of HfO2 with Ce, Y or Zr and of ZrO2: 0.6% off on 16 values (mark 1%). This met our marks.", "The HSE06 gap, against a film of Hf0.5Zr0.5O2: 6% too high on 1 value (mark 10%). This met our marks.", "The tetragonal phase's energy over the monoclinic's at 0 K, against the heats of that change in hot HfO2 and ZrO2: 28% too high on 2 values (mark 30%); the change is 98% off. This missed our marks.", "Whether the dopants with which one lab found a high remanent polarisation (Y, La, Sr, Ba, Nd, Sm and Er) favour polar over monoclinic HfO2, at 6.25%, more than those with a low one (Al, Ga, In, Mg, Co and Ni): 42 of 42 pairs go the right way. This met our marks. The order within either group wasn't tested.", "Which way HfO2's phases move with more Y, Sr, Ba, Mg or Ce, against experiment: 5 of 6 go the right way. This met our marks. The wrong one is Mg's.", "Other dopants weren't checked, nor the effects of vacancies or strain.", "VASP's r²SCAN+rVV10 differs by 6% on 23 energies (of 36 meV per formula unit on average).", "In undoped crystals, on 33 energies (of 47 meV per formula unit on average), the differences from the RPA are 6% for r²SCAN+rVV10, 33% for r²SCAN, 13% for PBEsol, 35% for LDA and 50% for HSE06.", "A doped cell's stress-free phases are searched twice, the second time harder. So a lower form may remain.", "Another quasi-random arrangement of the dopants changed 84 energies between phases by 24% on average, and 28 meV per formula unit at most."], "doubts": ["Some of these results are doubtful; see the notes after them."], "energy_over_the_polar_phase_meV_per_formula_unit": {"monoclinic (P2₁/c)": {"r²SCAN+rVV10": -57.9, "r²SCAN": -75.0, "PBEsol": -76.2, "LDA": -63.6, "HSE06": -94.8, "methods_agree_on_the_sign": "yes"}, "antipolar orthorhombic (Pbca)": {"r²SCAN+rVV10": -18.9, "r²SCAN": -12.8, "PBEsol": -17.0, "LDA": -20.2, "HSE06": -9.4, "methods_agree_on_the_sign": "yes"}, "tetragonal (P4₂/nmc)": {"r²SCAN+rVV10": -12.7, "r²SCAN": -29.3, "LDA": -17.0, "HSE06": -47.5, "methods_agree_on_the_sign": "yes among these, but there is no value in PBEsol"}, "best-oriented polar": {"r²SCAN+rVV10": -8.8, "r²SCAN": -9.2, "PBEsol": -7.8, "LDA": -6.6, "HSE06": -10.5, "methods_agree_on_the_sign": "yes"}}, "lowest_of_these": {"r²SCAN+rVV10": "monoclinic", "r²SCAN": "monoclinic", "PBEsol": "monoclinic", "LDA": "monoclinic", "HSE06": "monoclinic"}, "changes": {"from": "ZrO2 with uncompensated vacancies on 1.56% of the O sites, as a (001) film at 0% biaxial strain", "the monoclinic (P2₁/c) phase's energy over that of the polar phase in the film's named orientation, in meV per formula unit": {"r²SCAN+rVV10": -32.8, "r²SCAN": -36.6, "PBEsol": -34.2, "LDA": -33.7, "HSE06": -46.2, "methods_agree_on_the_sign": "yes"}, "the antipolar orthorhombic (Pbca) phase's energy over that of the polar phase in the film's named orientation, in meV per formula unit": {"r²SCAN+rVV10": -4.1, "r²SCAN": -2.0, "PBEsol": -4.4, "LDA": -5.5, "HSE06": -1.1, "methods_agree_on_the_sign": "too close to tell"}, "the tetragonal (P4₂/nmc) phase's energy over that of the polar phase in the film's named orientation, in meV per formula unit": {"r²SCAN+rVV10": -42.9, "r²SCAN": -61.4, "LDA": -38.4, "HSE06": -82.0, "methods_agree_on_the_sign": "yes among these, but there is no value in PBEsol"}, "the best-oriented polar phase's energy over that of the polar phase in the film's named orientation, in meV per formula unit": {"r²SCAN+rVV10": -8.8, "r²SCAN": -9.2, "PBEsol": -7.8, "LDA": -6.6, "HSE06": -10.5, "methods_agree_on_the_sign": "yes"}, "the polar phase's gap, in eV": {"r²SCAN+rVV10": -0.09, "r²SCAN": -0.09, "PBEsol": -0.08, "LDA": -0.08, "HSE06": -0.1, "methods_agree_on_the_sign": "yes"}, "the polar phase's last filled and first empty levels, in eV": {"HSE06": [0.05, -0.05]}}, "phases": {"polar orthorhombic (Pca2₁)": {"search": "PET-MAD relaxed 1 start, of which 1 kept this phase, and r²SCAN+rVV10 refined 2.", "r²SCAN+rVV10": {"a_b_c_A": [5.375, 5.163, 5.014], "angles_deg": [89.9, 90.1, 90.0], "volume_per_cation_site_A3": 34.79, "by_element": {"Zr": {"coordination": 6.5, "bond_A": 2.157, "bader_charge_e": 2.65}, "O": {"coordination": 3.4, "bond_A": 2.157, "bader_charge_e": -1.35}}, "mean_anion_shifts_from_fluorite_A": {"tetragonal_along_a": 0.386, "polar_along_c": 0.275, "antipolar_along_c": 0.273}, "mean_stress_in_the_plane_GPa": 8.0, "rms_shift_from_the_pure_phase_A": 0.04}, "r²SCAN": {"a_b_c_A": [5.39, 5.174, 5.033], "angles_deg": [89.9, 90.2, 90.0]}, "PBEsol": {"a_b_c_A": [5.36, 5.152, 4.999], "angles_deg": [89.9, 90.1, 90.0]}, "LDA": {"a_b_c_A": [5.317, 5.117, 4.951], "angles_deg": [89.9, 90.1, 90.0]}, "gap_eV": {"r²SCAN+rVV10": 1.6, "r²SCAN": 1.58, "PBEsol": 1.27, "LDA": 1.24, "HSE06": 2.22}, "lowest_sites_found": [{"what": "anion vacancy", "bonded_sites": ["Zr", "Zr", "Zr", "Zr"]}]}, "monoclinic (P2₁/c)": {"search": "PET-MAD relaxed 5 starts, of which 5 kept this phase, and r²SCAN+rVV10 refined 3.", "r²SCAN+rVV10": {"a_b_c_A": [5.375, 5.163, 5.155], "angles_deg": [90.0, 99.6, 90.0], "volume_per_cation_site_A3": 35.27, "by_element": {"Zr": {"coordination": 6.6, "bond_A": 2.138, "bader_charge_e": 2.64}, "O": {"coordination": 3.4, "bond_A": 2.141, "bader_charge_e": -1.34}}, "mean_stress_in_the_plane_GPa": 0.1}, "r²SCAN": {"a_b_c_A": [5.39, 5.174, 5.168], "angles_deg": [90.0, 99.6, 90.0]}, "PBEsol": {"a_b_c_A": [5.36, 5.152, 5.147], "angles_deg": [90.0, 99.9, 90.0]}, "LDA": {"a_b_c_A": [5.317, 5.117, 5.11], "angles_deg": [90.0, 100.0, 90.0]}, "gap_eV": {"r²SCAN+rVV10": 1.6, "r²SCAN": 1.6, "PBEsol": 1.21, "LDA": 1.14, "HSE06": 2.25}, "last_filled_and_first_empty_levels'_shifts_from_the_polar_phase_eV": {"HSE06": [-0.09, -0.05]}, "lowest_sites_found": [{"what": "anion vacancy", "bonded_sites": ["Zr", "Zr", "Zr", "Zr"]}]}, "antipolar orthorhombic (Pbca)": {"search": "PET-MAD relaxed 2 starts, of which 2 kept this phase, and r²SCAN+rVV10 refined 3.", "r²SCAN+rVV10": {"a_b_c_A": [5.375, 5.163, 4.948], "volume_per_cation_site_A3": 34.33, "by_element": {"Zr": {"coordination": 6.7, "bond_A": 2.162, "bader_charge_e": 2.65}, "O": {"coordination": 3.4, "bond_A": 2.159, "bader_charge_e": -1.35}}, "mean_stress_in_the_plane_GPa": 7.5}, "r²SCAN": {"a_b_c_A": [5.39, 5.174, 4.962]}, "PBEsol": {"a_b_c_A": [5.36, 5.152, 4.936]}, "LDA": {"a_b_c_A": [5.317, 5.117, 4.898]}, "gap_eV": {"r²SCAN+rVV10": 1.55, "r²SCAN": 1.53, "PBEsol": 1.18, "LDA": 1.13, "HSE06": 2.17}, "last_filled_and_first_empty_levels'_shifts_from_the_polar_phase_eV": {"HSE06": [-0.08, -0.12]}, "lowest_sites_found": [{"what": "anion vacancy", "bonded_sites": ["Zr", "Zr", "Zr", "Zr"]}]}, "tetragonal (P4₂/nmc)": {"search": "PET-MAD relaxed 1 start, of which 0 kept this phase, and r²SCAN+rVV10 refined 1.", "r²SCAN+rVV10": {"a_b_c_A": [5.375, 5.163, 5.136], "angles_deg": [89.9, 98.8, 90.0], "volume_per_cation_site_A3": 35.22, "by_element": {"Zr": {"coordination": 6.4, "bond_A": 2.133, "bader_charge_e": 2.64}, "O": {"coordination": 3.3, "bond_A": 2.136, "bader_charge_e": -1.34}}, "mean_stress_in_the_plane_GPa": 0.5, "rms_shift_from_the_pure_phase_A": 0.4, "share_of_Hf_and_Zr_with_eight_bonds_of_those_that_vacancies_allow": 0.0}, "r²SCAN": {"a_b_c_A": [5.39, 5.174, 5.153], "angles_deg": [89.9, 98.9, 90.0]}, "LDA": {"a_b_c_A": [5.317, 5.117, 5.09], "angles_deg": [89.9, 99.2, 90.0]}, "gap_eV": {"r²SCAN+rVV10": 1.78, "r²SCAN": 1.77, "LDA": 1.4, "HSE06": 2.43}, "last_filled_and_first_empty_levels'_shifts_from_the_polar_phase_eV": {"HSE06": [-0.08, 0.14]}, "lowest_sites_found": [{"what": "anion vacancy", "bonded_sites": ["Zr", "Zr", "Zr"]}]}, "best-oriented polar": {"search": "PET-MAD relaxed 2 starts, of which 2 kept this phase, and r²SCAN+rVV10 refined 3.", "r²SCAN+rVV10": {"a_b_c_A": [5.375, 5.163, 4.997], "volume_per_cation_site_A3": 34.67, "by_element": {"Zr": {"coordination": 6.5, "bond_A": 2.154, "bader_charge_e": 2.65}, "O": {"coordination": 3.3, "bond_A": 2.153, "bader_charge_e": -1.35}}, "mean_stress_in_the_plane_GPa": 6.5}, "r²SCAN": {"a_b_c_A": [5.39, 5.174, 5.013]}, "PBEsol": {"a_b_c_A": [5.36, 5.152, 4.983]}, "LDA": {"a_b_c_A": [5.317, 5.117, 4.942]}, "gap_eV": {"r²SCAN+rVV10": 1.6, "r²SCAN": 1.59, "PBEsol": 1.26, "LDA": 1.2, "HSE06": 2.23}, "last_filled_and_first_empty_levels'_shifts_from_the_polar_phase_eV": {"HSE06": [-0.03, -0.02]}}, "non-polar orthorhombic (Pbcn)": {"not_found": "It wasn't found without stress, so it wasn't tried as a film."}}, "r²SCAN+rVV10_structure_of_the_polar_phase": {"cell_A": [[10.751, 0.0, 0.0], [0.0, 10.325, 0.0], [-0.022, 0.017, 10.028]], "fractional_positions": {"Zr": "0.0160 0.0067 0.0016; 0.0164 0.0080 0.4975; 0.9815 0.2464 0.2528; 0.9844 0.2426 0.7507; 0.0153 0.5078 0.9991; 0.0152 0.5091 0.5013; 0.9853 0.7433 0.2496; 0.9853 0.7436 0.7508; 0.2377 0.0074 0.2462; 0.2355 0.0061 0.7497; 0.2640 0.2403 0.9990; 0.2656 0.2427 0.4991; 0.2351 0.5068 0.2500; 0.2349 0.5070 0.7503; 0.2654 0.7413 0.9992; 0.2650 0.7432 0.4993; 0.5155 0.0070 0.9998; 0.5140 0.0078 0.4997; 0.4839 0.2424 0.2500; 0.4848 0.2423 0.7506; 0.5149 0.5067 0.9998; 0.5146 0.5078 0.5005; 0.4844 0.7417 0.2495; 0.4858 0.7424 0.7501; 0.7346 0.0069 0.2512; 0.7352 0.0076 0.7499; 0.7657 0.2425 0.9998; 0.7641 0.2424 0.5010; 0.7341 0.5084 0.2509; 0.7351 0.5072 0.7506; 0.7656 0.7420 0.9996; 0.7650 0.7428 0.5006", "O": "0.1134 0.1415 0.3666; 0.1377 0.1422 0.6254; 0.1132 0.1451 0.8848; 0.0680 0.4060 0.1763; 0.1819 0.4082 0.4292; 0.0667 0.4083 0.6795; 0.1830 0.4088 0.9289; 0.1379 0.6412 0.1251; 0.1115 0.6415 0.3748; 0.1386 0.6416 0.6251; 0.1123 0.6408 0.8747; 0.0685 0.9108 0.1800; 0.1819 0.9085 0.4310; 0.0663 0.9096 0.6791; 0.1825 0.9060 0.9263; 0.3862 0.1075 0.1252; 0.3628 0.1091 0.3757; 0.3881 0.1092 0.6252; 0.3622 0.1075 0.8748; 0.3137 0.3387 0.1810; 0.4323 0.3425 0.4284; 0.3174 0.3422 0.6783; 0.4333 0.3402 0.9306; 0.3878 0.6065 0.1250; 0.3615 0.6087 0.3749; 0.3887 0.6097 0.6251; 0.3625 0.6083 0.8748; 0.3174 0.8392 0.1778; 0.4325 0.8421 0.4278; 0.3176 0.8428 0.6783; 0.4332 0.8414 0.9286; 0.6394 0.1402 0.1252; 0.6112 0.1415 0.3753; 0.6379 0.1411 0.6254; 0.6122 0.1408 0.8753; 0.5658 0.4080 0.1794; 0.6825 0.4084 0.4295; 0.5670 0.4078 0.6791; 0.6823 0.4074 0.9288; 0.6380 0.6413 0.1254; 0.6114 0.6413 0.3757; 0.6386 0.6409 0.6254; 0.6123 0.6407 0.8752; 0.5670 0.9078 0.1787; 0.6823 0.9081 0.4284; 0.5672 0.9077 0.6781; 0.6828 0.9075 0.9283; 0.8939 0.1129 0.1247; 0.8609 0.1097 0.3753; 0.8886 0.1090 0.6247; 0.8621 0.1086 0.8749; 0.8151 0.3436 0.1787; 0.9320 0.3432 0.4313; 0.8172 0.3413 0.6798; 0.9317 0.3430 0.9278; 0.8885 0.6093 0.1256; 0.8616 0.6101 0.3753; 0.8884 0.6095 0.6256; 0.8619 0.6080 0.8752; 0.8181 0.8438 0.1777; 0.9322 0.8434 0.4280; 0.8170 0.8420 0.6792; 0.9337 0.8388 0.9302"}}, "notes_on_the_results": {"doubts": ["The cell that is listed as tetragonal is so only on average. It has distorted with the cell's own period, and only 0% of the Hf and Zr that could have eight bonds keep them. An undistorted tetragonal phase would lie higher.", "In PBEsol, the tetragonal phase distorted past our own limits for counting it as that phase. It ended 0.42 Å rms from the pure tetragonal phase, with 14 atoms over 0.7 Å from its sites, and 29% of the way to the antipolar phase."]}, "run_times": ["one phase's search with PET-MAD, and its r²SCAN+rVV10 relaxations in our DFT code, 5 runs (96 atoms): 53 to 155 s each on 4 vCPUs (AMD EPYC).", "r²SCAN+rVV10 single points in our DFT code with a vacancy on each distinct site, and relaxations with steps from PET-MAD, 4 runs (95 atoms): 290 to 429 s each on 4 vCPUs (AMD EPYC).", "tighter r²SCAN+rVV10 relaxations of the phases in our DFT code, 6 runs (95 atoms): 45 to 97 s each on 8 vCPUs (AMD EPYC, AMD EPYC 9755).", "one phase's r²SCAN+rVV10 relaxations in our DFT code as a clamped film, with starts and steps from PET-MAD, 5 runs (95 atoms): 225 to 997 s each on 8 vCPUs (AMD EPYC, AMD EPYC 9755, Intel Xeon, Intel Xeon 6975P-C).", "r²SCAN+rVV10 single points in our DFT code, with a search for lower electronic states and Bader charges (95 atoms): 3,048 s on 8 vCPUs (AMD EPYC 9755).", "the phases, bands and saddle relaxed again in r²SCAN, in our DFT code, with steps from PET-MAD (95 atoms): 6,064 s on 8 vCPUs (AMD EPYC 9755).", "tighter r²SCAN relaxations of the phases in our DFT code (95 atoms): 298 s on 8 vCPUs (AMD EPYC 9755).", "r²SCAN single points in our DFT code, with a search for lower electronic states (95 atoms): 766 s on 8 vCPUs (AMD EPYC 9755).", "the phases, bands and saddle relaxed again in PBEsol, in our DFT code, with steps from PET-MAD (95 atoms): 4,290 s on 8 vCPUs (Intel Xeon 6975P-C).", "tighter PBEsol relaxations of the phases in our DFT code (95 atoms): 123 s on 8 vCPUs (AMD EPYC 9755).", "PBEsol single points in our DFT code, with a search for lower electronic states (95 atoms): 111 s on 8 vCPUs (AMD EPYC 9755).", "the phases, bands and saddle relaxed again in LDA, in our DFT code, with steps from PET-MAD (95 atoms): 6,387 s on 8 vCPUs (AMD EPYC 9755).", "tighter LDA relaxations of the phases in our DFT code (95 atoms): 189 s on 8 vCPUs (AMD EPYC 9755).", "LDA single points in our DFT code, with a search for lower electronic states (95 atoms): 172 s on 8 vCPUs (AMD EPYC 9755).", "HSE06 single points in our DFT code, with a search for lower electronic states, 2 runs (95 atoms): 97 to 126 s each on one H100."]}